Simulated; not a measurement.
{"material": "amorphous Sb₁₃Te₄₉Se₃₈", "family": "selector and phase-change alloys", "design": {"base": "Te", "second": "Se", "second_percent": 38, "third": "Sb", "third_percent": 13, "fourth": null, "fourth_percent": 0}, "nominal_atomic_percent": {"Sb": 13.0, "Se": 38.0, "Te": 49.0}, "method": "One cell of this glass, which learned potentials quenched from the melt and DFT then relaxed. One cell's values scatter about the glass's. The melts were cooled under a load, which was chosen to bring six trial glasses near their measured densities. So fast a quench leaves more disorder than a real glass has, and the composition may really crystallise or unmix. VASP then calculated the cells in r²SCAN+rVV10 at one k-point, without spin. A cell counts as relaxed if no force is over 0.15 eV/Å. A learned potential proposes how the ions follow a strain or a field, and directions in which it slides are pinned. That can leave one cell's modulus a fifth too high. The moduli are Voigt's averages, an upper bound. Neighbours are counted within 0.4 Å of the sum of their covalent radii but not across four-membered rings, and their means are over the atoms. The mean bond length averages each kind of bond's median. The formation energy is from the elements' crystals and molecules, whose runs had their own cutoff and k-meshes, with no correction. The electrons' responses are plain r²SCAN's. The spectrum is of independent electrons on a finer mesh, with the empty bands raised by HSE06's shift. Tauc's line is fitted where α is 100,000 to 400,000 per cm. The index is at 1550 nm, from that spectrum alone. The index leaves out the defects' absorption, below the Tauc gap or under 0.25 eV in r²SCAN. A nearly gapless cell's index can be a fifth from the others'.", "check_against_measurements": {"summary": "Against measurements on chalcogenide films and glasses, this method's mean error, and its root-mean-square error in a change, were: density 3% low and 4% (32 cases, and 1 with no value); Young's modulus 14% low and 20% (32 cases); index 7% high and 11% (18 cases); dielectric constant κ 4% high and 24% (8 cases, and 2 with no value); Tauc gap 22% low and 29% (27 cases). Over amorphous materials of all sorts, they were 1% high and 2% for 50 bond lengths, and 1% high and 13% for 53 coordination numbers. Between like materials the Tauc gap did no better than predicting no change. There were too few cases to judge dielectric constant κ. No formation energy or thermal conductivity was compared.", "properties": {"density": {"bar": "met", "least_change_taken_as_resolved": "10%"}, "Young's modulus": {"bar": "missed, with an error in a change of 20%, against a bar of 13% and 44% for predicting no change", "least_change_taken_as_resolved": "22%"}, "refractive index": {"bar": "missed, with an error in a change of 11%, against a bar of 3.5% and 22% for predicting no change", "least_change_taken_as_resolved": "13%"}, "mean bond length": {"bar": "missed, with an error in a change of 2.7% among films, against a bar of 2% and 22% for predicting no change", "least_change_taken_as_resolved": "4%"}, "mean coordination number": {"bar": "missed, with an error in a change of 13% (15% among films), against a bar of 10% and 69% for predicting no change", "least_change_taken_as_resolved": "17%"}}, "failed": {"Tauc gap, between like materials": "an error in a change of 29%, against a bar of 9% and 24% for predicting no change"}}, "atoms_in_the_cell": {"Sb": 12, "Se": 37, "Te": 48}, "density_g_per_cm3": 5.458, "youngs_modulus_gpa": 17.298, "mean_coordination": 2.392, "mean_bond_length_angstrom": 2.713, "formation_energy_ev_per_atom": 0.03, "bulk_modulus_gpa": 16.497, "shear_modulus_gpa": 6.526, "failures": [], "structure_from_the_learned_potential": {"cubic_cell_side_angstrom": 14.688, "positions_angstrom": {"Sb": [[5.032, 13.371, 9.591], [1.322, 2.46, 14.618], [9.593, 6.655, 8.595], [11.878, 8.182, 11.117], [12.466, 3.84, 9.722], [8.205, 3.936, 5.317], [4.151, 8.51, 1.143], [5.797, 6.301, 7.3], [2.257, 5.587, 14.239], [5.079, 1.464, 7.079], [1.873, 12.875, 6.385], [8.078, 10.009, 8.031]], "Se": [[6.374, 0.23, 11.323], [12.743, 3.859, 2.529], [9.935, 12.242, 3.613], [2.692, 12.384, 3.923], [7.626, 11.44, 10.15], [8.619, 7.104, 5.853], [0.263, 0.058, 14.668], [13.76, 3.685, 13.474], [12.619, 5.741, 7.967], [3.938, 4.807, 1.468], [6.662, 14.045, 7.657], [10.679, 4.854, 5.516], [0.834, 6.798, 1.528], [0.012, 14.638, 5.759], [5.663, 10.591, 6.985], [7.27, 7.769, 9.42], [8.975, 11.25, 13.57], [10.891, 8.982, 8.77], [3.86, 8.224, 3.739], [4.306, 6.484, 12.831], [4.529, 0.043, 4.834], [11.434, 1.985, 8.144], [7.766, 0.166, 14.084], [10.781, 12.976, 9.415], [0.077, 13.607, 8.995], [10.698, 1.11, 4.557], [3.312, 0.556, 8.753], [0.37, 6.959, 5.071], [10.375, 6.11, 11.259], [9.107, 4.712, 2.112], [4.861, 4.766, 5.253], [1.568, 6.562, 7.029], [8.74, 1.372, 5.799], [6.253, 9.941, 1.349], [0.108, 2.756, 9.166], [2.273, 1.869, 12.134], [7.633, 4.293, 7.82]], "Te": [[10.142, 9.193, 0.64], [13.376, 12.065, 2.651], [14.16, 6.912, 9.858], [9.326, 9.194, 4.553], [10.258, 1.641, 11.85], [12.206, 2.806, 5.841], [3.835, 13.373, 0.498], [14.353, 0.019, 3.213], [7.996, 7.483, 14.627], [9.741, 12.677, 7.083], [1.288, 3.959, 11.052], [7.328, 4.262, 11.514], [12.383, 11.62, 6.161], [2.886, 3.392, 6.129], [3.972, 5.39, 9.244], [2.369, 6.054, 3.463], [8.504, 0.672, 9.92], [4.236, 1.386, 0.619], [7.888, 9.535, 11.948], [9.767, 5.294, 14.333], [13.054, 11.748, 8.895], [0.471, 3.036, 3.017], [11.517, 7.062, 2.0], [5.932, 4.759, 13.916], [3.8, 9.157, 10.24], [13.52, 7.187, 13.84], [6.715, 12.545, 14.67], [14.215, 0.193, 12.196], [10.737, 13.018, 1.236], [7.475, 12.881, 3.966], [7.18, 3.062, 1.883], [6.174, 10.431, 4.371], [2.003, 11.287, 9.683], [4.628, 10.581, 12.594], [12.042, 8.584, 4.287], [3.4, 8.428, 7.164], [8.972, 0.819, 1.56], [11.618, 13.857, 12.616], [1.107, 10.482, 3.259], [0.397, 10.444, 6.437], [5.182, 3.077, 10.261], [2.761, 12.629, 12.127], [12.03, 2.681, 0.381], [13.686, 11.501, 12.763], [1.083, 7.881, 12.346], [3.594, 2.03, 3.476], [13.202, 9.845, 0.137], [2.102, 10.423, 0.572]]}}, "structure_relaxed_by_dft": {"cubic_cell_side_angstrom": 14.731, "positions_angstrom": {"Sb": [[5.109, 13.469, 9.808], [1.226, 1.854, 14.475], [9.572, 6.947, 8.3], [12.107, 8.241, 10.989], [12.635, 4.006, 9.489], [8.166, 4.174, 5.368], [3.879, 8.812, 0.49], [5.778, 6.475, 7.19], [2.121, 5.576, 13.79], [5.32, 1.311, 7.035], [2.288, 12.892, 6.448], [8.392, 10.562, 7.983]], "Se": [[6.408, 0.268, 11.563], [12.923, 3.769, 2.897], [9.569, 12.296, 4.223], [2.578, 12.379, 3.91], [7.885, 11.624, 10.331], [7.463, 7.151, 5.103], [0.123, 14.263, 13.929], [13.857, 3.368, 13.872], [12.753, 5.975, 7.743], [3.608, 4.068, 1.222], [6.835, 13.951, 7.928], [10.756, 4.974, 5.443], [1.134, 6.928, 1.105], [0.476, 0.111, 6.191], [5.261, 10.918, 7.107], [7.27, 8.111, 8.993], [9.092, 11.128, 13.609], [10.743, 9.344, 8.307], [4.338, 7.711, 2.848], [4.518, 6.346, 13.165], [4.543, 14.546, 4.948], [11.237, 2.293, 8.116], [7.929, 14.603, 14.335], [11.29, 13.345, 9.801], [0.632, 13.42, 9.33], [10.456, 1.142, 4.615], [3.501, 0.648, 8.768], [0.491, 7.04, 4.645], [10.376, 6.301, 10.76], [9.332, 4.5, 2.193], [5.035, 4.896, 5.011], [1.724, 6.548, 6.591], [8.651, 1.598, 5.99], [6.168, 9.683, 1.419], [0.209, 2.882, 8.87], [2.474, 2.242, 12.147], [7.656, 4.462, 7.859]], "Te": [[10.066, 9.062, 0.93], [13.278, 11.32, 3.052], [14.312, 7.136, 9.463], [8.505, 9.576, 4.688], [9.541, 2.458, 12.062], [12.144, 2.896, 5.73], [4.135, 12.828, 0.567], [14.357, 0.172, 3.8], [8.18, 7.213, 14.68], [10.179, 13.161, 7.486], [1.173, 4.056, 10.917], [7.257, 4.75, 11.569], [12.712, 11.998, 6.387], [3.222, 3.261, 5.802], [3.843, 5.298, 9.138], [2.475, 5.922, 3.065], [8.37, 0.948, 10.011], [4.31, 0.776, 0.344], [8.066, 9.561, 11.902], [10.049, 5.13, 14.561], [13.347, 11.83, 9.154], [0.489, 2.709, 3.074], [11.576, 7.298, 2.575], [5.959, 4.413, 14.152], [3.833, 8.832, 10.816], [13.209, 7.031, 13.344], [7.167, 12.191, 0.45], [13.513, 0.047, 11.807], [10.749, 12.508, 1.939], [7.09, 13.343, 4.194], [7.399, 2.862, 2.04], [5.843, 10.771, 4.679], [2.159, 11.134, 9.827], [4.871, 10.73, 12.642], [11.923, 9.271, 4.502], [3.507, 8.483, 6.767], [9.132, 0.635, 1.752], [11.087, 0.323, 13.166], [1.318, 10.113, 3.721], [0.612, 10.515, 6.695], [5.305, 3.267, 10.227], [2.745, 12.515, 12.272], [12.078, 2.248, 0.6], [12.852, 11.457, 12.94], [1.444, 8.068, 12.252], [3.927, 1.896, 3.21], [13.079, 9.507, 0.019], [1.663, 10.73, 0.901]]}}, "run_times": ["melt and quench on a learned NEP in LAMMPS, and an anneal on PET-MAD-S 1.6, 6 runs (97 to 103 atoms): 679 to 1,114 s each on 4 vCPUs (AMD EPYC, Intel Xeon).", "r²SCAN+rVV10 relaxation in VASP, 6 runs (97 to 103 atoms): 2,118 to 8,671 s each on 16 vCPUs (AMD EPYC, Intel Xeon).", "r²SCAN response to a field in VASP, with no result, 3 runs: 83 to 371 s each on 16 vCPUs (AMD EPYC, Intel Xeon).", "r²SCAN+rVV10 elastic constants in VASP, 6 runs (97 to 103 atoms): 1,075 to 1,565 s each on 16 vCPUs (AMD EPYC, Intel Xeon).", "HSE06 levels in VASP, 4 runs (97 to 103 atoms): 209 to 378 s each on 16 vCPUs (AMD EPYC, Intel Xeon).", "r²SCAN optical spectrum in VASP, 4 runs (97 to 103 atoms): 494 to 767 s each on 16 vCPUs (AMD EPYC, Intel Xeon).", "r²SCAN response to a field in VASP (103 atoms): 5,077 s on 16 vCPUs (AMD EPYC).", "r²SCAN+rVV10 force constants in VASP (103 atoms): 1,995 s on 16 vCPUs (AMD EPYC)."]}